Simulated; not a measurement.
{"formula": "Rb2UCl5F", "space_group": "Cm", "property": "electric field gradients and quadrupole couplings", "method": {"name": "r²SCAN+U (U = 1 eV on uranium)", "program": "dft", "known_error": "In our tests on 74 crystals, none a known magnet or with a U, 83 quadrupole couplings lay typically 10% from the measured ones, but small ones can be far off, and in four salts with nearly degenerate d orbitals Fe's Mössbauer splittings were mostly 1.6 to 3 times too large."}, "notes": ["The gradients are for atoms at rest. Vzz is the tensor's principal value of largest size. A coupling is the size of eQVzz/h, for the isotope's tabulated quadrupole moment Q (Stone, IAEA, INDC(NDS)-0833, 2021). A site's number counts its element's sites in the structure's order.", "Spin–orbit coupling is left out, which can move the gradients at and beside U. In our tests it moved some heavy elements' by next to nothing, and Bi's in Bi₂Se₃ by over half.", "The gradients are those of the magnetic state, whose order, uneven filling of the orbitals or slight distortion can give a site a gradient or an asymmetry that the structure's symmetry forbids. Where it makes a site's atoms differ, the largest is given. An NQR line leaves out the hyperfine field of that order, which would split it.", "The remaining notes are on the crystal's structure and ground state.", "The ground state's moments on uranium are the spins alone, without the orbital moments that spin–orbit coupling brings. The real moments on uranium, and their order, may be quite different, or they may vanish.", "In our tests on UO₂, CeO₂ and CeF₃, the gap in r²SCAN+U was about 1 to 3 eV too narrow (against the measured gaps in Chen and Kaltsoyannis, J. Phys. Chem. C 126, 11426, 2022; Lukens et al., Chemical Science, 2023; and Itoh et al., Journal of Luminescence, 2009).", "With spin–orbit coupling a gap in r²SCAN+U is usually too narrow, so it needn't be nearer the real one than the gap without.", "r²SCAN+U can choose the wrong magnetic order, or give one to a crystal that really has none."], "caution": "Some of these results are doubtful; see the notes after them.", "values": {"sites": {"Rb1": {"Vzz_1e21_V_per_m2": -1.72, "asymmetry": 0.45, "isotope": "87Rb", "quadrupole_coupling_size_MHz": 5.54, "highest_NQR_line_MHz": 2.86}, "Rb2": {"Vzz_1e21_V_per_m2": -2.23, "asymmetry": 0.44, "isotope": "87Rb", "quadrupole_coupling_size_MHz": 7.2, "highest_NQR_line_MHz": 3.71}, "U": {"Vzz_1e21_V_per_m2": null}, "Cl1": {"Vzz_1e21_V_per_m2": 2.28, "asymmetry": 0.35, "Vzz_axis": "towards a neighbouring U", "isotope": "35Cl", "quadrupole_coupling_size_MHz": 4.5, "highest_NQR_line_MHz": 2.3}, "Cl2": {"Vzz_1e21_V_per_m2": 1.8, "asymmetry": 0.45, "Vzz_axis": "towards a neighbouring U", "isotope": "35Cl", "quadrupole_coupling_size_MHz": 3.56, "highest_NQR_line_MHz": 1.84}, "Cl3": {"Vzz_1e21_V_per_m2": 2.33, "asymmetry": 0.95, "Vzz_axis": "towards a neighbouring U", "isotope": "35Cl", "quadrupole_coupling_size_MHz": 4.6, "highest_NQR_line_MHz": 2.62}, "F": {"Vzz_1e21_V_per_m2": 1.48, "asymmetry": 0.13}}}, "structure": {"cell": {"a": 12.477, "b": 7.518, "c": 7.631, "beta": 127.58}, "sites": [["Rb", "2a", 0, 0, 0], ["Rb", "2a", 0.4946, 0, 0.5264], ["U", "2a", 0.2456, 0, 0.7817], ["Cl", "2a", 0.504, 0, 0.9674], ["Cl", "4b", 0.2096, 0.2453, 0.4994], ["Cl", "4b", 0.2888, 0.2488, 0.0659], ["F", "2a", 0.0446, 0, 0.6657]], "relaxed_in": "r²SCAN+U (U = 1 eV on uranium)", "starting_structure": "a calculated one from the Alexandria database"}, "ground_state": {"method": "r²SCAN+U", "program": "dft", "energy_above_hull_meV_per_atom": 26, "magnetic_order": "ferromagnetic", "kind_of_order_is_decided_in_this_method": false}, "notes_on_the_results": {"notes": ["In 10²¹ V/m², Vzz comes out as −9.75 (asymmetry 0.49) at U. That isn't given as a value, since the f shell may be partly filled, and this calculation can't be relied on for which of its orbitals are filled.", "By Löwdin's projections, Cl1's p orbital along the axis of Vzz holds 1.75 electrons, and the two across it 1.85 each on average; Cl2's p orbital along the axis of Vzz holds 1.77 electrons, and the two across it 1.86 each on average; Cl3's p orbital along the axis of Vzz holds 1.78 electrons, and the two across it 1.86 each on average. These counts move charge from anions to cations, so they compare only between sites with like neighbours, and to about 0.03 electron. In our tests an imbalance of under 0.2 electron followed the gradient poorly.", "Where the asymmetry is near 1, Vzz's sign and axis say little.", "The remaining notes are on the crystal's structure and ground state.", "The crystal's relaxation moved far from the starting structure.", "The crystal's relaxation began in space group I4mm with 9 atoms in the primitive cell, and didn't keep that symmetry.", "The magnetic order is undecided, since the lowest states are too close to rank with confidence. The spins lie 7.3 Å or more apart and hardly couple, so they would be paramagnetic at all but the lowest temperatures.", "The electrons with a U may settle in several states, and this is the lowest that a search found in this cell. An order of f orbitals can distort a crystal far more here than it really does."]}, "run_times": {"this_property": ["r²SCAN+U single point with electric field gradients (9 atoms, 144 k-points, spin-polarised): 66 s on 16 vCPUs (Intel Xeon).", "r²SCAN+U single point (9 atoms, 144 k-points, spin-polarised): 46 s on 16 vCPUs (Intel Xeon).", "Together these used 30 vCPU-minutes."]}}